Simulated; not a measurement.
{"material": "amorphous Pr₀.₈Al₀.₂O₁.₅ on 4H-SiC", "family": "amorphous insulators on GaN and silicon carbide", "design": {"channel": "4H-SiC", "host": "Pr", "guest": "Al", "share": 0.2, "nitrogen": 0}, "what": "one cell of amorphous Pr₀.₈Al₀.₂O₁.₅", "formula": "Al8Pr32O60", "method": "Quenched from the melt with the learned potential PET-MAD, which also gave the vibrations, and relaxed with its cell in r²SCAN (our DFT code). The gap with vibrations is from one snapshot, so its difference from the gap at rest is noisy. A gap is at Γ. It passes over one filled level for every 20 anions, and up to as many empty ones that are spread over fewer than ten atoms. The optical permittivity is from r²SCAN in VASP.", "check_against_measurements": {"summary": "Barriers for holes were compared with 18 photoemission values from three groups, mostly of simple oxides on GaN. A change of insulator within one group's values was 0.63 eV off, against 1.03 eV for predicting no change, but among the metal oxides alone it was hardly better than predicting no change. Barriers for electrons failed the same check (1.6 eV off, no better than no change), and oxynitrides, the interface's own dipole and the other properties are unchecked.", "properties": {"barrier for holes": {"bar": "missed, with an error in a change of 0.63 eV, where 0.5 was allowed and predicting no change gives 1.03", "least_change_taken_as_resolved": "0.65 eV"}}, "failed": {"barrier for electrons": "an error in a change of 1.63 eV, against a bar of 0.50 and 1.60 for predicting no change"}}, "known_limit": "Against 12 measured cases on GaN and SiC, ten of this method's conduction edges were within about 0.8 eV, as often high as low. MgO's was about 3 eV too low, and that of an oxide of Al and Ti 1.5 eV too high. So a change in the barrier for electrons between insulators was no better than predicting none. Where our DFT code holds a lanthanide's 4f shell in the core, it uses pslibrary's PAW files with an added f projector. That projector was set by agreement with VASP, so a repeat in VASP isn't wholly independent.", "caveats": ["The learned potential treated Pr as La. DFT has Pr with its 4f shell in the core, so the edges leave out any 4f levels.", "By our own rule, a cell is partly crystallised if its cations' strongest Bragg peak is over half a perfect crystal's. Glassy ones have 0.15 to 0.4 of it, and some lie between.", "The hybrid's gaps of these glasses can miss those of real films by about 2 eV either way. Silica's is 9.9 eV against a measured 8.9 (Afanas'ev and Stesmans, 2000), and MgO's barriers on GaN are 2.3 eV for holes and 0.1 for electrons, against a measured 1.2 and 2.8 (Supardan and colleagues, 2019)."], "quench_ps": 13.8, "partly_crystallised": false, "density_g_cm3": 5.821, "optical_permittivity_zz": 3.851, "gap_ev": {"r2scan": 3.912, "hse06": 4.845, "dielectric_dependent_pbe0": 5.66, "dielectric_dependent_pbe0_with_vibrations": 5.441}, "cations": {"Al": {"anions_around": 4.125, "median_bond_angstrom": 1.77}, "Pr": {"anions_around": 6.469, "median_bond_angstrom": 2.448}}, "largest_force_left_ev_angstrom": 0.058, "structure_from_learned_potential": {"lattice_angstrom": [[11.791, 0.0, 0.0], [0.0, 11.791, 0.0], [0.0, 0.0, 11.791]], "sites_fractional": [["Al", 0.3782, 0.6592, 0.5336], ["O", 0.4078, 0.9564, 0.3197], ["O", 0.3077, 0.9452, 0.829], ["Pr", 0.7953, 0.3258, 0.4179], ["Pr", 0.473, 0.9448, 0.102], ["Pr", 0.2519, 0.4786, 0.0837], ["Pr", 0.9661, 0.5083, 0.2036], ["Pr", 0.9937, 0.7826, 0.3719], ["O", 0.8231, 0.8334, 0.9524], ["O", 0.1054, 0.0322, 0.7014], ["O", 0.165, 0.8654, 0.2918], ["Pr", 0.5679, 0.4134, 0.6054], ["O", 0.4148, 0.4021, 0.7335], ["Pr", 0.0236, 0.1599, 0.5764], ["O", 0.9175, 0.867, 0.211], ["Pr", 0.2437, 0.7739, 0.8747], ["Pr", 0.8152, 0.0339, 0.279], ["O", 0.3723, 0.1707, 0.7465], ["Al", 0.3502, 0.5342, 0.756], ["Pr", 0.96, 0.6891, 0.9043], ["O", 0.0067, 0.1095, 0.2257], ["O", 0.5565, 0.9227, 0.604], ["Pr", 0.0839, 0.9493, 0.117], ["O", 0.3534, 0.5848, 0.8965], ["Pr", 0.7522, 0.7575, 0.1303], ["Al", 0.801, 0.7934, 0.5614], ["O", 0.324, 0.5299, 0.4791], ["O", 0.7945, 0.8479, 0.6967], ["Pr", 0.1491, 0.237, 0.2953], ["Al", 0.7012, 0.29, 0.1469], ["Al", 0.7694, 0.6073, 0.4431], ["O", 0.8297, 0.3703, 0.1677], ["Pr", 0.9915, 0.5128, 0.5889], ["O", 0.4394, 0.6253, 0.6677], ["Al", 0.1914, 0.5318, 0.4123], ["Pr", 0.9633, 0.9364, 0.7822], ["O", 0.6714, 0.4915, 0.4533], ["Pr", 0.2561, 0.9548, 0.4534], ["O", 0.9111, 0.3356, 0.5931], ["O", 0.6427, 0.5766, 0.1047], ["Pr", 0.612, 0.7502, 0.7321], ["O", 0.1166, 0.641, 0.491], ["O", 0.1333, 0.3958, 0.4411], ["O", 0.0796, 0.8718, 0.517], ["O", 0.8873, 0.6793, 0.5237], ["Pr", 0.9552, 0.2223, 0.0619], ["Pr", 0.7159, 0.0548, 0.5678], ["O", 0.5476, 0.87, 0.9141], ["O", 0.0874, 0.3629, 0.1486], ["O", 0.1281, 0.2687, 0.7212], ["O", 0.6398, 0.6246, 0.8692], ["O", 0.0908, 0.7508, 0.7296], ["Pr", 0.4992, 0.6687, 0.0067], ["O", 0.8692, 0.1436, 0.4378], ["O", 0.6396, 0.1269, 0.8205], ["Pr", 0.7443, 0.4799, 0.9558], ["Pr", 0.5666, 0.5436, 0.2763], ["O", 0.8078, 0.893, 0.4513], ["O", 0.6263, 0.3062, 0.2755], ["O", 0.5287, 0.7687, 0.1943], ["O", 0.3255, 0.8059, 0.0653], ["O", 0.6741, 0.9451, 0.1407], ["O", 0.431, 0.1236, 0.0146], ["O", 0.2878, 0.7766, 0.5657], ["O", 0.1148, 0.5747, 0.9792], ["O", 0.9054, 0.3367, 0.9095], ["Pr", 0.5839, 0.8482, 0.3914], ["O", 0.6345, 0.0551, 0.3836], ["Pr", 0.8005, 0.2642, 0.7537], ["Al", 0.3132, 0.1978, 0.0714], ["O", 0.8733, 0.0894, 0.686], ["Pr", 0.4861, 0.1829, 0.3477], ["O", 0.2075, 0.1443, 0.4628], ["Pr", 0.739, 0.0113, 0.9643], ["O", 0.6845, 0.2563, 0.5712], ["O", 0.888, 0.5097, 0.3929], ["O", 0.6787, 0.7068, 0.5431], ["Pr", 0.4975, 0.2832, 0.8826], ["O", 0.7297, 0.6799, 0.3177], ["O", 0.6252, 0.3375, 0.0292], ["Pr", 0.2804, 0.3237, 0.5978], ["O", 0.2959, 0.3139, 0.9747], ["O", 0.7681, 0.158, 0.1179], ["O", 0.4024, 0.5679, 0.1636], ["O", 0.0815, 0.8493, 0.9476], ["Pr", 0.0864, 0.419, 0.8502], ["O", 0.4542, 0.7013, 0.4116], ["O", 0.9369, 0.0615, 0.947], ["Al", 0.1414, 0.7553, 0.5913], ["O", 0.8774, 0.6075, 0.0633], ["O", 0.3299, 0.2434, 0.2138], ["Pr", 0.4794, 0.0082, 0.7697], ["O", 0.4463, 0.2939, 0.4946], ["O", 0.6532, 0.3851, 0.7868], ["O", 0.188, 0.1155, 0.0603], ["Pr", 0.322, 0.7364, 0.2505], ["O", 0.1717, 0.5783, 0.2701], ["O", 0.2095, 0.5028, 0.71], ["Pr", 0.2093, 0.1168, 0.8387], ["O", 0.9435, 0.5331, 0.7804]]}, "structure_after_r2scan": {"lattice_angstrom": [[11.964, 0.3, -0.036], [0.3, 12.177, -0.155], [-0.036, -0.155, 11.14]], "sites_fractional": [["Al", 0.3728, 0.6587, 0.5204], ["O", 0.3972, 0.9254, 0.3424], ["O", 0.3123, 0.9371, 0.8021], ["Pr", 0.7901, 0.333, 0.4223], ["Pr", 0.4756, 0.9476, 0.1244], ["Pr", 0.253, 0.4877, 0.0765], ["Pr", 0.9627, 0.4947, 0.193], ["Pr", 0.0123, 0.7611, 0.3419], ["O", 0.8044, 0.8185, 0.9276], ["O", 0.1205, 0.0242, 0.6749], ["O", 0.1653, 0.8652, 0.2893], ["Pr", 0.5523, 0.4369, 0.6165], ["O", 0.4, 0.3972, 0.7547], ["Pr", 0.0169, 0.1662, 0.5759], ["O", 0.9225, 0.8694, 0.1981], ["Pr", 0.2491, 0.7832, 0.8705], ["Pr", 0.815, 0.0274, 0.2829], ["O", 0.3725, 0.1667, 0.7366], ["Al", 0.3214, 0.5226, 0.7576], ["Pr", 0.9687, 0.69, 0.9117], ["O", 0.0198, 0.1165, 0.2357], ["O", 0.5824, 0.9237, 0.6253], ["Pr", 0.0887, 0.9582, 0.1196], ["O", 0.3252, 0.592, 0.8989], ["Pr", 0.7387, 0.7563, 0.1303], ["Al", 0.8208, 0.8003, 0.5486], ["O", 0.3256, 0.5701, 0.4041], ["O", 0.8288, 0.8693, 0.6845], ["Pr", 0.1674, 0.2348, 0.2861], ["Al", 0.7048, 0.29, 0.1495], ["Al", 0.7715, 0.6108, 0.4487], ["O", 0.8329, 0.3538, 0.1868], ["Pr", 0.9942, 0.5152, 0.5797], ["O", 0.4012, 0.5937, 0.6539], ["Al", 0.1884, 0.536, 0.3911], ["Pr", 0.9853, 0.9383, 0.7728], ["O", 0.673, 0.5034, 0.4665], ["Pr", 0.2316, 0.9577, 0.4707], ["O", 0.9134, 0.3399, 0.6051], ["O", 0.6353, 0.5854, 0.0978], ["Pr", 0.6715, 0.777, 0.7667], ["O", 0.121, 0.6313, 0.4934], ["O", 0.1488, 0.4016, 0.4222], ["O", 0.0638, 0.857, 0.512], ["O", 0.9011, 0.684, 0.5037], ["Pr", 0.9511, 0.2172, 0.0691], ["Pr", 0.7233, 0.0563, 0.5782], ["O", 0.5519, 0.8676, 0.9212], ["O", 0.0876, 0.352, 0.1308], ["O", 0.1228, 0.2544, 0.7392], ["O", 0.6224, 0.6216, 0.85], ["O", 0.0955, 0.7457, 0.7328], ["Pr", 0.4881, 0.6741, 0.9983], ["O", 0.8584, 0.1452, 0.443], ["O", 0.6494, 0.1208, 0.8174], ["Pr", 0.7322, 0.4881, 0.9484], ["Pr", 0.5627, 0.5608, 0.284], ["O", 0.7944, 0.8975, 0.4394], ["O", 0.6283, 0.3133, 0.2829], ["O", 0.5335, 0.7717, 0.1927], ["O", 0.3323, 0.82, 0.0643], ["O", 0.6752, 0.9471, 0.1422], ["O", 0.4361, 0.1063, 0.9928], ["O", 0.2801, 0.7751, 0.552], ["O", 0.093, 0.5522, 0.9854], ["O", 0.8876, 0.3386, 0.9147], ["Pr", 0.5866, 0.8511, 0.4171], ["O", 0.6262, 0.0514, 0.3893], ["Pr", 0.7877, 0.2658, 0.7511], ["Al", 0.3305, 0.1847, 0.0727], ["O", 0.8828, 0.0968, 0.6996], ["Pr", 0.506, 0.2038, 0.3702], ["O", 0.1983, 0.1534, 0.4717], ["Pr", 0.7495, 0.0117, 0.9662], ["O", 0.6692, 0.2595, 0.5656], ["O", 0.8853, 0.5032, 0.3965], ["O", 0.7021, 0.7172, 0.5582], ["Pr", 0.5, 0.2795, 0.886], ["O", 0.7241, 0.6786, 0.3187], ["O", 0.6308, 0.3416, 0.0288], ["Pr", 0.2764, 0.3077, 0.6114], ["O", 0.3279, 0.3147, 0.0066], ["O", 0.7671, 0.1562, 0.1187], ["O", 0.3977, 0.582, 0.1566], ["O", 0.0837, 0.8473, 0.9486], ["Pr", 0.053, 0.4117, 0.8494], ["O", 0.4795, 0.6992, 0.4266], ["O", 0.9441, 0.0469, 0.9625], ["Al", 0.1379, 0.7493, 0.5851], ["O", 0.8673, 0.6088, 0.0632], ["O", 0.355, 0.1911, 0.2286], ["Pr", 0.4843, 0.0061, 0.7844], ["O", 0.4336, 0.3314, 0.4995], ["O", 0.6399, 0.386, 0.7904], ["O", 0.2, 0.1194, 0.0544], ["Pr", 0.3336, 0.7485, 0.2639], ["O", 0.1327, 0.5895, 0.2542], ["O", 0.1884, 0.4797, 0.7042], ["Pr", 0.2188, 0.108, 0.8323], ["O", 0.9279, 0.5469, 0.7775]]}, "run_times": ["r²SCAN and HSE06 on the channel's crystal in our DFT code (8 atoms): 8 s on 16 vCPUs (Intel Xeon).", "melt, quench and vibrations of the glass with PET-MAD, 6 runs (100 atoms): 2,205 to 2,374 s each on 4 vCPUs (AMD EPYC).", "r²SCAN relaxation of the glass in our DFT code, 6 runs (100 atoms): 181 to 1,459 s each on 16 vCPUs (AMD EPYC, Intel Xeon).", "levels of the glass in our DFT code, once with HSE06 and twice with dielectric-dependent PBE0, 6 runs (100 atoms): 278 to 537 s each on 16 vCPUs (AMD EPYC, Intel Xeon).", "melt and quench of the insulator on the channel with PET-MAD, 10 runs (270 atoms): 1,106 to 2,101 s each on 16 vCPUs (AMD EPYC).", "r²SCAN relaxation of the stack in our DFT code, 10 runs (366 atoms): 326 to 868 s each on 16 vCPUs (Intel Xeon)."]}